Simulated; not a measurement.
{"formula": "CeOSe", "space_group": "P4/nmm", "property": "effective masses", "method": {"name": "r²SCAN without spin–orbit coupling or phonons, as the bare bands' conductivity masses, averaged over each edge's carriers at 300 K", "program": "The DFT code and BoltzTraP2 26.3.1"}, "notes": ["A carrier's mass is the harmonic mean over directions.", "The distance to the next band is the least at one k-point, among the states within 0.1 eV of the edge."], "caution": "Some of these results are doubtful; see the notes after them.", "values": {"electron_mass_mₑ": 12, "electron_masses_by_direction_mₑ": {"in the ab plane": 9.9, "along c": 20}, "electron_density_of_states_mass_mₑ": 16, "effective_density_of_conduction_states_at_300_K_per_cm3": 1.6e+21, "conduction_bottom_at": "Z", "distance_to_the_next_conduction_band_eV": 0.0, "hole_mass_mₑ": 0.38, "hole_masses_by_direction_mₑ": {"in the ab plane": 0.32, "along c": 0.59}, "hole_density_of_states_mass_mₑ": 0.57, "effective_density_of_valence_states_at_300_K_per_cm3": 1.1e+19, "valence_top_at": "Γ", "distance_to_the_next_valence_band_eV": 0.0}, "structure": {"origin_choice": 2, "cell": {"a": 3.941, "c": 7.012}, "sites": [["Ce", "2c", 0.25, 0.25, 0.1801], ["O", "2a", 0.75, 0.25, 0], ["Se", "2c", 0.25, 0.25, 0.6334]], "relaxed_in": "r²SCAN", "starting_structure": "a calculated one from the Alexandria database"}, "ground_state": {"method": "r²SCAN", "program": "dft", "energy_above_hull_meV_per_atom": 0, "magnetic_order": "none"}, "notes_on_the_results": {"notes": ["The conduction band comes within 0.02 eV of its bottom at Γ too.", "Two bands meet at the valence top, to within 5 meV.", "The gap of these bands, 0.15 eV, is well under HSE06's with spin–orbit coupling, 0.33, so their edges may be other states than the real ones, or have other shapes.", "The conduction band may be cerium's 4f, which r²SCAN misplaces.", "The remaining notes are on the crystal's structure and ground state.", "In r²SCAN, a gap as narrow as this crystal's is often half the real one, or less."], "on_the_method": {"known_error": "We have no test on bands as narrow as its electrons', whose masses depend strongly on the functional, and whose real carriers often hop as small polarons."}}, "run_times": {"this_property": ["r²SCAN single point with band energies, 6 runs (6 atoms, 192 k-points): from 8 s (bands at 62 k-points) to 18 s (bands at 320 k-points) on 4 vCPUs (AMD EPYC), summing to 74 s.", "BoltzTraP2, band interpolation and Boltzmann transport (6 atoms, 15 bands, 367 irreducible k-points): 25 s on 4 vCPUs (AMD EPYC).", "Together these used 6.6 vCPU-minutes."]}}